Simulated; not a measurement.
{"formula": "LaS", "space_group": "Fm-3m", "property": "relaxed structure and ground state", "method": {"name": "RPBE", "program": "dft", "in_general": "The crystal is relaxed with density functional theory in a plane-wave PAW code, using RPBE, a GGA functional, with spin. DFT starts from a learned potential's guess (PET-MAD or PET-OMat) where that lies near the starting structure, and from the starting structure too where the guess goes far. A few collinear magnetic orders are tried wherever a moment survives, and the relaxation keeps the starting symmetry unless such an order lowers it. All this is at 0 K, for perfectly ordered crystals, without zero-point energy, spin–orbit coupling, a Hubbard U or long-range dispersion forces."}, "values": {"volume_Å3_per_atom": 26.06, "density_g_per_cm3": 5.45, "formation_energy_eV_per_atom": -2.075, "band_gap_eV": 0.0, "magnetic_order": "none"}, "structure": {"cell": {"a": 5.929}, "sites": [["La", "4a", 0, 0, 0], ["S", "4b", 0.5, 0.5, 0.5]], "relaxed_in": "RPBE", "starting_structure": "a measured one from the Crystallography Open Database", "before_relaxation": {"space_group": "Fm-3m", "cell": {"a": 5.854}, "sites": [["La", "4a", 0, 0, 0], ["S", "4b", 0.5, 0.5, 0.5]]}}, "measured": ["Measured at an unlisted temperature: a = 5.854 Å (High Temperature Science 2, 398, 1970; COD 1539531). The relaxed volume is 3.9% larger."], "notes_on_the_results": {"notes": ["Relaxed LaS: space group Fm-3m, 2 atoms in the primitive cell, 26.06 Å³ per atom, 5.45 g/cm³", "Neighbours: La has 6 S at 2.96 Å [LaS₆ octahedron]. S has 6 La at 2.96 Å.", "Formation energy: −2.075 eV per atom, from double hcp La (space group P6_3/mmc) and orthorhombic S₈ (space group Fddd).", "Magnetism: no moments. No lower state came from starting with parallel spins.", "Band gap (RPBE): none, so it is a metal. The density of states at the Fermi level, averaged over about 0.1 eV, is 0.65 per eV per atom."]}, "run_times": {"this_calculation": ["RPBE single point, 4 runs (2 atoms): from 1 s (1,024 k-points, light settings) to 4 s (1,024 k-points, spin-polarised, light settings) on 4 vCPUs (Intel Xeon), summing to 10 s.", "RPBE relaxation, 2 runs (2 atoms): 4 s (16×16×16 k-mesh, 2 steps) and 5 s (12×12×12 k-mesh, 5 steps) on 4 vCPUs (Intel Xeon).", "RPBE single point with band energies (2 atoms, 1,024 k-points, bands at 145 k-points): 2 s on 4 vCPUs (Intel Xeon).", "Together these used 84 vCPU-seconds."]}}